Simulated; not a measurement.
{"material": "amorphous Al₀.₈Lu₀.₂O₁.₅ on Si", "family": "amorphous insulators on silicon, germanium and other cubic channels", "design": {"channel": "Si", "host": "Al", "guest": "Lu", "share": 0.2, "nitrogen": 0}, "what": "one periodic stack of amorphous Al₀.₈Lu₀.₂O₁.₅ and Si(001), with two interfaces", "formula": "Al40Lu10O91Si88", "method": "A stack is periodic, with two abrupt interfaces on Si(001), and has no native oxide, interlayer, hydrogen or fixed charge. The insulator has just enough extra anions to take the electrons of the faces' cut bonds. The insulator was melted and quenched between the faces by the learned potential PET-MAD, with every mass set to 25 u, under restraints that keep the channel whole, its back bonds free of anions, the anions apart and the film unpolarised. Then r²SCAN relaxed it for up to about eight steps at one k-point, with the channel's inner planes held, and lined up the two sides by the potentials at their atoms. The insulator's edges are medians over 6 cells of the glass alone, which PET-MAD quenched and r²SCAN relaxed. They are from PBE0 with 1/ε∞ of exact exchange, in one snapshot of PET-MAD's zero-point and 300 K vibrations. The channel's edges are HSE06's at r²SCAN's lattice, with the valence edge raised as spin–orbit coupling raises r²SCAN's. The code is our DFT code, but for the channel's lattice and spin–orbit shift and the glass's ε∞, which are VASP's.", "check_against_measurements": {"summary": "This method failed its check, against internal photoemission from one group on 12 channels and photoemission from seven groups on silicon. Between channels, a change in the insulator's conduction edge over the channel's valence edge was 0.68 eV off (root mean square), where 0.5 was allowed and predicting no change gives 0.70. A change of insulator was 0.69 eV off for electrons, against 0.64, and 0.87 for holes, against 0.92. Without silica, both were about twice as far off as predicting no change. Against internal photoemission, the conduction edges of insulators other than silica lay 0.5 eV too low on silicon, on average, and 0.5 eV too high on germanium. Barriers for holes were 0.7 eV too high on average, and Al₂O₃'s and HfO₂'s on silicon 0.9 to 2.3 eV too high. Nine of the alloy channels weren't compared, SiGe among them. The channel's gap, which the barrier for electrons subtracts, is unchecked, as are the density, the permittivity and the bonds.", "properties": {}}, "caveats": ["The potential feels no long-range field, and it sets where the ions near the interface end up, and so the interface's dipole. Melting eight pairs again in r²SCAN moved their mean barriers by up to 0.7 eV, and the standard errors leave that out.", "A stack has a gap if r²SCAN gives it over 0.3 eV at its one k-point. The others are averaged in, and the mean is unsound if they are the majority.", "By our own rule, a cell is partly crystallised if its cations' strongest Bragg peak is over half a perfect crystal's. Glassy ones have 0.15 to 0.4 of it, and some lie between.", "The hybrid's gaps of these glasses can miss those of real films by about 2 eV either way. Silica's is 9.9 eV against a measured 8.9 (Afanas'ev and Stesmans, 2000)."], "why_null": "On silicon, melts by this potential put the conduction edges of Al₂O₃, AlN and ZrO₂ 0.9 to 1.7 eV below those from internal photoemission, so such melts' barriers are left null where the cations are mostly Al or mostly Zr.", "against_photoemission": "This very pair wasn't compared. In the check's Al₂O₃ on Si, the insulator's conduction edge over the channel's valence edge is 1.37 eV below the median of 4 series of measurements (whose values span 0.6 eV), and the barrier for holes is 1.87 eV above the median of 6 series of measurements (whose values span 1.0 eV). This design may miss by another amount.", "this_stack": {"electron_barrier_ev": null, "hole_barrier_ev": null, "r2scan_gap_at_one_k_point_ev": 1.125}, "mean_of_all_stacks": {"electron_barrier_ev": null, "hole_barrier_ev": null, "percent_with_a_gap": 80.0}, "partly_crystallised": false, "strongest_bragg_peak_of_the_cations": 0.202, "mean_atom_of_the_channel_faces": {"bonds_to_insulator_anions": 2.0, "bonds_to_insulator_cations": 0.0, "bonds_along_the_face": 0.0, "share_with_under_four_bonds": 0.0}, "largest_force_left_ev_angstrom": 0.078, "quench_ps": 13.8, "structure_from_learned_potential": {"lattice_angstrom": [[10.88, 0.0, 0.0], [0.0, 10.88, 0.0], [0.0, 0.0, 31.205]], "sites_fractional": [["Si", 0.9742, 0.9888, 0.4337], ["Si", 0.2704, 0.2739, 0.4387], ["Si", 0.0186, 0.5153, 0.4379], ["Si", 0.2195, 0.7285, 0.4396], ["Si", 0.5219, 0.0194, 0.4356], ["Si", 0.7266, 0.2285, 0.4333], ["Si", 0.4733, 0.485, 0.4331], ["Si", 0.7746, 0.7751, 0.4391], ["Si", 0.125, 0.3744, 0.3939], ["Si", 0.3721, 0.1246, 0.3946], ["Si", 0.1209, 0.8744, 0.3941], ["Si", 0.3644, 0.6285, 0.3928], ["Si", 0.6216, 0.3773, 0.3923], ["Si", 0.8702, 0.1266, 0.3898], ["Si", 0.6246, 0.8715, 0.3941], ["Si", 0.8749, 0.6246, 0.3954], ["Si", 0.0009, 0.2511, 0.3492], ["Si", 0.2485, 0.9989, 0.3504], ["Si", 0.9982, 0.7497, 0.3495], ["Si", 0.2471, 0.499, 0.3486], ["Si", 0.4975, 0.2487, 0.3491], ["Si", 0.7475, 0.9964, 0.3481], ["Si", 0.4978, 0.7483, 0.3501], ["Si", 0.7499, 0.5015, 0.3501], ["Si", 0.125, 0.125, 0.3051], ["Si", 0.375, 0.375, 0.3051], ["Si", 0.125, 0.625, 0.3051], ["Si", 0.375, 0.875, 0.3051], ["Si", 0.625, 0.125, 0.3051], ["Si", 0.875, 0.375, 0.3051], ["Si", 0.625, 0.625, 0.3051], ["Si", 0.875, 0.875, 0.3051], ["Si", 0.0, 0.0, 0.2615], ["Si", 0.25, 0.25, 0.2615], ["Si", 0.0, 0.5, 0.2615], ["Si", 0.25, 0.75, 0.2615], ["Si", 0.5, 0.0, 0.2615], ["Si", 0.75, 0.25, 0.2615], ["Si", 0.5, 0.5, 0.2615], ["Si", 0.75, 0.75, 0.2615], ["Si", 0.125, 0.375, 0.2179], ["Si", 0.375, 0.125, 0.2179], ["Si", 0.125, 0.875, 0.2179], ["Si", 0.375, 0.625, 0.2179], ["Si", 0.625, 0.375, 0.2179], ["Si", 0.875, 0.125, 0.2179], ["Si", 0.625, 0.875, 0.2179], ["Si", 0.875, 0.625, 0.2179], ["Si", 0.0, 0.25, 0.1743], ["Si", 0.25, 0.0, 0.1743], ["Si", 0.0, 0.75, 0.1743], ["Si", 0.25, 0.5, 0.1743], ["Si", 0.5, 0.25, 0.1743], ["Si", 0.75, 0.0, 0.1743], ["Si", 0.5, 0.75, 0.1743], ["Si", 0.75, 0.5, 0.1743], ["Si", 0.125, 0.125, 0.1307], ["Si", 0.375, 0.375, 0.1307], ["Si", 0.125, 0.625, 0.1307], ["Si", 0.375, 0.875, 0.1307], ["Si", 0.625, 0.125, 0.1307], ["Si", 0.875, 0.375, 0.1307], ["Si", 0.625, 0.625, 0.1307], ["Si", 0.875, 0.875, 0.1307], ["Si", 0.0036, 0.9939, 0.0845], ["Si", 0.2551, 0.2473, 0.0876], ["Si", 0.9944, 0.5023, 0.0879], ["Si", 0.2556, 0.7481, 0.0869], ["Si", 0.5015, 0.9981, 0.0857], ["Si", 0.7565, 0.2458, 0.0851], ["Si", 0.5054, 0.4902, 0.0875], ["Si", 0.7545, 0.7522, 0.0874], ["Si", 0.1186, 0.3696, 0.0489], ["Si", 0.3852, 0.1315, 0.0413], ["Si", 0.1378, 0.8714, 0.0401], ["Si", 0.3796, 0.6145, 0.0458], ["Si", 0.634, 0.3734, 0.0412], ["Si", 0.8757, 0.1137, 0.0389], ["Si", 0.6309, 0.8716, 0.0428], ["Si", 0.8805, 0.6341, 0.0423], ["Si", 0.0218, 0.2315, 0.0013], ["Si", 0.2395, 0.0291, 0.9993], ["Si", 0.0394, 0.7197, 0.997], ["Si", 0.2328, 0.501, 0.0068], ["Si", 0.5379, 0.2253, 0.9956], ["Si", 0.7355, 0.0015, 0.9927], ["Si", 0.5194, 0.7248, 0.004], ["Si", 0.7339, 0.5305, 0.0008], ["O", 0.1292, 0.4639, 0.7406], ["Al", 0.5908, 0.0502, 0.7583], ["O", 0.3799, 0.7434, 0.8179], ["O", 0.1304, 0.1315, 0.9841], ["Al", 0.8991, 0.956, 0.6067], ["O", 0.0132, 0.7748, 0.9501], ["Al", 0.5886, 0.2727, 0.9023], ["O", 0.4958, 0.2901, 0.6458], ["O", 0.1839, 0.1929, 0.7161], ["Al", 0.0474, 0.7292, 0.5753], ["O", 0.2672, 0.4192, 0.9658], ["Al", 0.8491, 0.7896, 0.5351], ["O", 0.377, 0.3772, 0.4462], ["O", 0.1983, 0.0439, 0.5411], ["O", 0.9065, 0.3343, 0.5611], ["O", 0.5195, 0.5483, 0.4768], ["Al", 0.1733, 0.4595, 0.6033], ["O", 0.7467, 0.7396, 0.783], ["O", 0.4994, 0.3543, 0.8607], ["Al", 0.4303, 0.4359, 0.6547], ["O", 0.8144, 0.4795, 0.9619], ["Al", 0.0969, 0.0654, 0.7334], ["Lu", 0.1544, 0.1498, 0.9094], ["O", 0.0066, 0.8441, 0.5345], ["O", 0.3422, 0.4808, 0.609], ["Al", 0.2141, 0.5038, 0.6966], ["Al", 0.8705, 0.4977, 0.5811], ["Al", 0.4484, 0.5009, 0.7588], ["O", 0.9679, 0.4235, 0.887], ["Al", 0.8799, 0.6762, 0.7365], ["O", 0.6619, 0.7622, 0.6655], ["O", 0.437, 0.7966, 0.9701], ["Lu", 0.2287, 0.3095, 0.7717], ["Al", 0.0362, 0.0251, 0.8379], ["O", 0.7799, 0.8851, 0.5752], ["Al", 0.8894, 0.1981, 0.6793], ["O", 0.3533, 0.4424, 0.7987], ["Lu", 0.5881, 0.8767, 0.6079], ["O", 0.0062, 0.4779, 0.6164], ["O", 0.5182, 0.5714, 0.6597], ["O", 0.5993, 0.4619, 0.7762], ["Al", 0.2787, 0.7058, 0.8579], ["O", 0.2256, 0.2385, 0.4861], ["O", 0.889, 0.3771, 0.7948], ["O", 0.966, 0.074, 0.5721], ["O", 0.3192, 0.9576, 0.77], ["Al", 0.9695, 0.7413, 0.8279], ["O", 0.4807, 0.9052, 0.8912], ["O", 0.4836, 0.9655, 0.4813], ["Lu", 0.3554, 0.6815, 0.6138], ["Al", 0.0071, 0.2313, 0.5854], ["Al", 0.4234, 0.1681, 0.612], ["O", 0.8911, 0.749, 0.8763], ["O", 0.0039, 0.9547, 0.892], ["O", 0.24, 0.3137, 0.8857], ["O", 0.6241, 0.6268, 0.9855], ["O", 0.2507, 0.7922, 0.9066], ["Al", 0.917, 0.4877, 0.6658], ["Al", 0.2506, 0.202, 0.5389], ["O", 0.5458, 0.0661, 0.6292], ["Al", 0.5244, 0.7517, 0.6972], ["O", 0.8379, 0.015, 0.6551], ["Al", 0.9742, 0.325, 0.8424], ["O", 0.7843, 0.5208, 0.6316], ["O", 0.875, 0.8824, 0.45], ["O", 0.4215, 0.8346, 0.5736], ["O", 0.907, 0.6543, 0.563], ["Al", 0.6575, 0.6203, 0.6363], ["O", 0.016, 0.0525, 0.4779], ["O", 0.3617, 0.1893, 0.8067], ["O", 0.1171, 0.0915, 0.7883], ["O", 0.9995, 0.1741, 0.8587], ["O", 0.6329, 0.1104, 0.9849], ["O", 0.9761, 0.613, 0.694], ["Lu", 0.7457, 0.3456, 0.7495], ["O", 0.7414, 0.9387, 0.8563], ["O", 0.2843, 0.0063, 0.9492], ["O", 0.1902, 0.387, 0.6577], ["O", 0.116, 0.7303, 0.85], ["O", 0.3967, 0.1844, 0.5592], ["O", 0.9013, 0.3552, 0.697], ["O", 0.5109, 0.8775, 0.7337], ["Al", 0.5845, 0.1704, 0.6716], ["O", 0.6259, 0.1234, 0.4445], ["Al", 0.3728, 0.8789, 0.9289], ["O", 0.2015, 0.0235, 0.8581], ["O", 0.6219, 0.2024, 0.7818], ["Al", 0.0171, 0.4778, 0.7803], ["O", 0.5031, 0.2778, 0.9491], ["O", 0.9914, 0.2861, 0.953], ["O", 0.5486, 0.9625, 0.8065], ["O", 0.7404, 0.982, 0.7535], ["O", 0.1564, 0.9437, 0.7031], ["O", 0.3682, 0.4451, 0.7113], ["O", 0.2656, 0.7872, 0.484], ["Al", 0.3479, 0.4122, 0.8563], ["Lu", 0.3448, 0.9205, 0.5209], ["Al", 0.6587, 0.6123, 0.7652], ["O", 0.9609, 0.4567, 0.4809], ["O", 0.9428, 0.0975, 0.7216], ["Al", 0.437, 0.8549, 0.7849], ["O", 0.2898, 0.5525, 0.8762], ["O", 0.5105, 0.6494, 0.7433], ["O", 0.9689, 0.6334, 0.7843], ["O", 0.1726, 0.6332, 0.5843], ["Al", 0.0851, 0.8112, 0.9016], ["O", 0.1569, 0.2982, 0.5752], ["O", 0.2313, 0.6486, 0.6738], ["Al", 0.175, 0.2254, 0.661], ["O", 0.7694, 0.5567, 0.7295], ["O", 0.7783, 0.2698, 0.4792], ["O", 0.0179, 0.2029, 0.6419], ["O", 0.7811, 0.9425, 0.9476], ["Lu", 0.3555, 0.9833, 0.697], ["O", 0.7265, 0.2107, 0.6912], ["O", 0.7487, 0.741, 0.4929], ["Al", 0.5841, 0.9832, 0.8624], ["Al", 0.8507, 0.3759, 0.5089], ["Al", 0.7769, 0.8936, 0.8015], ["Al", 0.8465, 0.891, 0.8994], ["Lu", 0.6273, 0.6104, 0.5234], ["O", 0.9144, 0.8265, 0.7178], ["O", 0.1062, 0.389, 0.8166], ["O", 0.4223, 0.8229, 0.6595], ["Lu", 0.08, 0.7781, 0.679], ["O", 0.1186, 0.6211, 0.4524], ["O", 0.9446, 0.9011, 0.8086], ["O", 0.6005, 0.6734, 0.5869], ["O", 0.1297, 0.599, 0.9836], ["O", 0.5027, 0.1101, 0.7148], ["Lu", 0.1505, 0.4702, 0.9159], ["O", 0.757, 0.4823, 0.5377], ["O", 0.7435, 0.295, 0.9038], ["O", 0.2951, 0.1275, 0.6438], ["Al", 0.8641, 0.3685, 0.9269], ["Al", 0.5148, 0.2278, 0.8234], ["Al", 0.2693, 0.0569, 0.8093], ["O", 0.0135, 0.8364, 0.6182], ["Al", 0.8455, 0.9682, 0.7101], ["Al", 0.0484, 0.0024, 0.5283], ["O", 0.5663, 0.1408, 0.8683]]}, "structure_after_r2scan": {"lattice_angstrom": [[10.88, 0.0, 0.0], [0.0, 10.88, 0.0], [0.0, 0.0, 31.205]], "sites_fractional": [["Si", 0.9733, 0.9913, 0.4325], ["Si", 0.2707, 0.277, 0.4378], ["Si", 0.0175, 0.5189, 0.4379], ["Si", 0.2175, 0.7314, 0.4386], ["Si", 0.522, 0.0218, 0.4346], ["Si", 0.7252, 0.2306, 0.4327], ["Si", 0.4728, 0.486, 0.4315], ["Si", 0.7742, 0.779, 0.4377], ["Si", 0.1232, 0.3764, 0.3944], ["Si", 0.3712, 0.1264, 0.3945], ["Si", 0.1198, 0.8766, 0.3937], ["Si", 0.3632, 0.6307, 0.3927], ["Si", 0.6211, 0.3784, 0.3917], ["Si", 0.8689, 0.1291, 0.3895], ["Si", 0.6229, 0.8731, 0.3937], ["Si", 0.8735, 0.6259, 0.3954], ["Si", 0.0014, 0.252, 0.3489], ["Si", 0.249, 0.9996, 0.35], ["Si", 0.9978, 0.7501, 0.3492], ["Si", 0.2468, 0.4993, 0.3486], ["Si", 0.4975, 0.2489, 0.3487], ["Si", 0.7478, 0.9968, 0.3479], ["Si", 0.4976, 0.7483, 0.3497], ["Si", 0.75, 0.5017, 0.3496], ["Si", 0.125, 0.125, 0.3051], ["Si", 0.375, 0.375, 0.3051], ["Si", 0.125, 0.625, 0.3051], ["Si", 0.375, 0.875, 0.3051], ["Si", 0.625, 0.125, 0.3051], ["Si", 0.875, 0.375, 0.3051], ["Si", 0.625, 0.625, 0.3051], ["Si", 0.875, 0.875, 0.3051], ["Si", 0.0, 0.0, 0.2615], ["Si", 0.25, 0.25, 0.2615], ["Si", 0.0, 0.5, 0.2615], ["Si", 0.25, 0.75, 0.2615], ["Si", 0.5, 0.0, 0.2615], ["Si", 0.75, 0.25, 0.2615], ["Si", 0.5, 0.5, 0.2615], ["Si", 0.75, 0.75, 0.2615], ["Si", 0.125, 0.375, 0.2179], ["Si", 0.375, 0.125, 0.2179], ["Si", 0.125, 0.875, 0.2179], ["Si", 0.375, 0.625, 0.2179], ["Si", 0.625, 0.375, 0.2179], ["Si", 0.875, 0.125, 0.2179], ["Si", 0.625, 0.875, 0.2179], ["Si", 0.875, 0.625, 0.2179], ["Si", 0.0, 0.25, 0.1743], ["Si", 0.25, 0.0, 0.1743], ["Si", 0.0, 0.75, 0.1743], ["Si", 0.25, 0.5, 0.1743], ["Si", 0.5, 0.25, 0.1743], ["Si", 0.75, 0.0, 0.1743], ["Si", 0.5, 0.75, 0.1743], ["Si", 0.75, 0.5, 0.1743], ["Si", 0.125, 0.125, 0.1307], ["Si", 0.375, 0.375, 0.1307], ["Si", 0.125, 0.625, 0.1307], ["Si", 0.375, 0.875, 0.1307], ["Si", 0.625, 0.125, 0.1307], ["Si", 0.875, 0.375, 0.1307], ["Si", 0.625, 0.625, 0.1307], ["Si", 0.875, 0.875, 0.1307], ["Si", 0.0022, 0.9953, 0.0847], ["Si", 0.2539, 0.248, 0.0876], ["Si", 0.9941, 0.5033, 0.0879], ["Si", 0.2547, 0.7488, 0.0868], ["Si", 0.5014, 0.9985, 0.0859], ["Si", 0.755, 0.2466, 0.0853], ["Si", 0.5034, 0.4918, 0.0873], ["Si", 0.7539, 0.753, 0.0874], ["Si", 0.1181, 0.3713, 0.0485], ["Si", 0.3841, 0.1319, 0.0412], ["Si", 0.1351, 0.8726, 0.04], ["Si", 0.3784, 0.6169, 0.0451], ["Si", 0.6321, 0.374, 0.0414], ["Si", 0.8736, 0.1149, 0.0388], ["Si", 0.6294, 0.8722, 0.0427], ["Si", 0.8794, 0.6348, 0.0422], ["Si", 0.0196, 0.2335, 0.0016], ["Si", 0.2372, 0.0304, 1.0], ["Si", 0.0359, 0.7223, 0.9966], ["Si", 0.2317, 0.5031, 0.0068], ["Si", 0.5364, 0.2262, 0.9961], ["Si", 0.7325, 0.0025, 0.993], ["Si", 0.52, 0.7256, 0.0035], ["Si", 0.7325, 0.5308, 0.0015], ["O", 0.1224, 0.4684, 0.7407], ["Al", 0.5896, 0.0645, 0.7596], ["O", 0.3696, 0.7481, 0.8161], ["O", 0.1288, 0.134, 0.9845], ["Al", 0.8943, 0.9597, 0.6062], ["O", 0.0125, 0.7741, 0.9484], ["Al", 0.5839, 0.279, 0.9026], ["O", 0.49, 0.2936, 0.6465], ["O", 0.1774, 0.1979, 0.7161], ["Al", 0.044, 0.7345, 0.5745], ["O", 0.2652, 0.4263, 0.9643], ["Al", 0.8461, 0.7941, 0.5339], ["O", 0.3774, 0.3793, 0.4467], ["O", 0.1927, 0.0507, 0.5412], ["O", 0.9015, 0.3392, 0.5611], ["O", 0.5228, 0.551, 0.4746], ["Al", 0.168, 0.4642, 0.6032], ["O", 0.7406, 0.7463, 0.7808], ["O", 0.4925, 0.363, 0.8619], ["Al", 0.4231, 0.4389, 0.6549], ["O", 0.8126, 0.4792, 0.9623], ["Al", 0.0916, 0.0696, 0.734], ["Lu", 0.1467, 0.1594, 0.9107], ["O", 0.0031, 0.8498, 0.5341], ["O", 0.3373, 0.4837, 0.6089], ["Al", 0.2081, 0.5079, 0.6969], ["Al", 0.8664, 0.503, 0.5802], ["Al", 0.4419, 0.5025, 0.7592], ["O", 0.9622, 0.428, 0.8874], ["Al", 0.8711, 0.6834, 0.737], ["O", 0.653, 0.7653, 0.6646], ["O", 0.443, 0.7969, 0.9677], ["Lu", 0.219, 0.3125, 0.7722], ["Al", 0.0283, 0.031, 0.8386], ["O", 0.7752, 0.8864, 0.575], ["Al", 0.8846, 0.2035, 0.6791], ["O", 0.3466, 0.444, 0.7989], ["Lu", 0.5808, 0.8797, 0.6075], ["O", 0.0016, 0.4847, 0.6162], ["O", 0.5115, 0.5748, 0.66], ["O", 0.5931, 0.4663, 0.7774], ["Al", 0.272, 0.7112, 0.8574], ["O", 0.2251, 0.2408, 0.4853], ["O", 0.8822, 0.3832, 0.7946], ["O", 0.9601, 0.0782, 0.5715], ["O", 0.3103, 0.9668, 0.7704], ["Al", 0.9618, 0.7467, 0.8288], ["O", 0.4746, 0.9148, 0.8893], ["O", 0.4828, 0.9673, 0.4805], ["Lu", 0.3536, 0.6847, 0.6112], ["Al", 0.0021, 0.2355, 0.585], ["Al", 0.4182, 0.1722, 0.612], ["O", 0.8654, 0.751, 0.8724], ["O", 0.9939, 0.9552, 0.8914], ["O", 0.232, 0.32, 0.8854], ["O", 0.6235, 0.6267, 0.9851], ["O", 0.2525, 0.7972, 0.9063], ["Al", 0.9116, 0.4941, 0.6652], ["Al", 0.2468, 0.2081, 0.5384], ["O", 0.5403, 0.07, 0.6289], ["Al", 0.5129, 0.7484, 0.6958], ["O", 0.8334, 0.0199, 0.6544], ["Al", 0.9667, 0.3307, 0.8426], ["O", 0.779, 0.5268, 0.6306], ["O", 0.8747, 0.8853, 0.4501], ["O", 0.4169, 0.841, 0.5719], ["O", 0.9034, 0.6596, 0.5624], ["Al", 0.6504, 0.6233, 0.6358], ["O", 0.0158, 0.0565, 0.4766], ["O", 0.3558, 0.196, 0.8074], ["O", 0.111, 0.1007, 0.7889], ["O", 0.9914, 0.1797, 0.859], ["O", 0.631, 0.1117, 0.9838], ["O", 0.9673, 0.6193, 0.6942], ["Lu", 0.7415, 0.3545, 0.7488], ["O", 0.7346, 0.9485, 0.8547], ["O", 0.2806, 0.0067, 0.9496], ["O", 0.1851, 0.3917, 0.6576], ["O", 0.1072, 0.7385, 0.8522], ["O", 0.3921, 0.1903, 0.5593], ["O", 0.8945, 0.3612, 0.696], ["O", 0.4923, 0.8714, 0.7323], ["Al", 0.5793, 0.1733, 0.6716], ["O", 0.6249, 0.1259, 0.4448], ["Al", 0.3737, 0.8834, 0.929], ["O", 0.1921, 0.0285, 0.8589], ["O", 0.6153, 0.2142, 0.782], ["Al", 0.0104, 0.4848, 0.7803], ["O", 0.5003, 0.2798, 0.9496], ["O", 0.989, 0.2842, 0.9522], ["O", 0.5405, 0.9714, 0.8048], ["O", 0.7349, 0.9894, 0.7536], ["O", 0.1506, 0.9475, 0.7036], ["O", 0.3622, 0.4474, 0.7115], ["O", 0.2622, 0.7932, 0.4831], ["Al", 0.3402, 0.418, 0.8571], ["Lu", 0.3402, 0.9286, 0.5192], ["Al", 0.651, 0.6168, 0.7655], ["O", 0.9591, 0.4626, 0.4814], ["O", 0.9379, 0.1027, 0.7212], ["Al", 0.4277, 0.8627, 0.7843], ["O", 0.2809, 0.5585, 0.8754], ["O", 0.5041, 0.6473, 0.7422], ["O", 0.964, 0.6408, 0.7844], ["O", 0.1691, 0.6381, 0.584], ["Al", 0.091, 0.8244, 0.9031], ["O", 0.1514, 0.3038, 0.5747], ["O", 0.2257, 0.6526, 0.674], ["Al", 0.1697, 0.2301, 0.661], ["O", 0.7627, 0.5604, 0.7303], ["O", 0.7779, 0.2738, 0.4783], ["O", 0.013, 0.2082, 0.6415], ["O", 0.7761, 0.9426, 0.9474], ["Lu", 0.3498, 0.9843, 0.6971], ["O", 0.7214, 0.2136, 0.6916], ["O", 0.7461, 0.7445, 0.4919], ["Al", 0.5783, 0.9926, 0.861], ["Al", 0.8472, 0.3811, 0.5083], ["Al", 0.773, 0.8984, 0.8012], ["Al", 0.8365, 0.891, 0.8985], ["Lu", 0.6219, 0.616, 0.5225], ["O", 0.908, 0.8326, 0.7174], ["O", 0.0979, 0.395, 0.8167], ["O", 0.4154, 0.8247, 0.6572], ["Lu", 0.074, 0.7822, 0.6788], ["O", 0.118, 0.6239, 0.4524], ["O", 0.9404, 0.907, 0.8081], ["O", 0.5865, 0.6748, 0.5871], ["O", 0.1268, 0.6015, 0.984], ["O", 0.5004, 0.1094, 0.715], ["Lu", 0.1427, 0.4796, 0.917], ["O", 0.7528, 0.4881, 0.5371], ["O", 0.7394, 0.2995, 0.9027], ["O", 0.2901, 0.1326, 0.644], ["Al", 0.8605, 0.3693, 0.927], ["Al", 0.5077, 0.2397, 0.8237], ["Al", 0.2626, 0.0638, 0.8107], ["O", 0.01, 0.8409, 0.6178], ["Al", 0.8394, 0.9744, 0.7097], ["Al", 0.0438, 0.0083, 0.5274], ["O", 0.5613, 0.1497, 0.8673]]}, "definitions": "The barrier for holes is the channel's valence edge less the insulator's, and that for electrons is the insulator's conduction edge less the channel's. By our own rule, the glass's valence edge passes over one filled level for every 20 anions, which in oxides usually puts it 0.2 to 0.7 eV under the highest, and with nitrogen can put it further. Its conduction edge passes over up to as many empty levels that are spread over fewer than ten atoms.", "run_times": ["r²SCAN and HSE06 on the channel's crystal in our DFT code (8 atoms): 26 s on 16 vCPUs (Intel Xeon).", "melt, quench and vibrations of the glass with PET-MAD, 6 runs (115 atoms): 2,633 to 2,758 s each on 4 vCPUs (AMD EPYC).", "r²SCAN relaxation of the glass in our DFT code, 6 runs (115 atoms): 88 to 269 s each on 16 vCPUs (AMD EPYC).", "levels of the glass in our DFT code, once with HSE06 and twice with dielectric-dependent PBE0, 6 runs (115 atoms): 212 to 676 s each on 16 vCPUs (AMD EPYC, Intel Xeon).", "melt and quench of the insulator on the channel with PET-MAD, 10 runs (229 atoms): 524 to 1,152 s each on 16 vCPUs (AMD EPYC, Intel Xeon).", "r²SCAN relaxation of the stack in our DFT code, 10 runs (229 atoms): 95 to 261 s each on 16 vCPUs (AMD EPYC, Intel Xeon)."]}